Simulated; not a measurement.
{"series": "Mo((CH3)3CN)2(N(CH3)2)2* → Mo((CH3)3CN)2(CH3NCH2)(N(CH3)2)* + H* on Mo(110)", "what_changes": "the layer that covers the face", "about": "These values are gathered from the members' own records, and the series may have further members that aren't given here. A pair of members is compared in the methods that have both. The methods disagree on it if two put it in opposite orders, each by more than any stated margin, and it's otherwise too close to tell if one is within that margin. Signs are counted likewise. A percentage is null where the mean size is within the margin. Agreement between methods doesn't show that they're right.", "quantities": [{"quantity": "the top above the free molecule, in eV", "methods_and_checks": ["Plane-wave PAW DFT. rev-vdW-DF2 made the structures and vibrations, from starts that learned potentials proposed, and r²SCAN+rVV10, optB88-vdW and RPBE are single points on those structures. optB88-vdW is close kin to rev-vdW-DF2, so their agreement shows little. RPBE has no dispersion, so it binds large fragments too weakly, to the slab and to each other. A star marks what is adsorbed. Energies are electronic, with no zero-point energy unless they say so. PET-MAD ran with D3 dispersion. A covered cell keeps its whole layer, and no barrier to getting through that is counted. Against 15 barriers of small molecules on Ru, Rh, Ir and NiAl, derived from measurements (three are those of functionals that match molecular beams, one of them RPBE), the mean absolute error was 0.41 eV (46% of the mean size) in rev-vdW-DF2, 0.50 (55%) in r²SCAN+rVV10, 0.35 (39%) in optB88-vdW and 0.16 (18%) in RPBE. On average rev-vdW-DF2 put the 7 from the gas 0.56 eV (77%) too low, the 5 splittings on the surface 0.29 eV (31%) too low and the 3 recombinations 0.28 eV (22%) too high. In rev-vdW-DF2, 29 differences between them of over 0.2 eV (0.87 on average) were 58% off, and 86% had the right sign. So rev-vdW-DF2 missed our pass mark (0.2 eV and 25%, with differences under 50% off and 85% right in sign). RPBE met it. Trends between faces are barely tested. No measured case had a halogen, a precursor or a large ligand, or was on Mo or a silicide. That check is of clean faces. Among spectators only two values were checked, water's binding among O on Ru and CO's barrier to burning among O on Rh (with 0.44 of a layer, against the measured 0.5), and the mean absolute error was 0.18 eV (20% of the mean size) in rev-vdW-DF2, 0.33 (37%) in r²SCAN+rVV10, 0.18 (21%) in optB88-vdW and 0.27 (30%) in RPBE. These are too few for a pass."], "members": [{"member": "none", "rev-vdW-DF2": -4.26, "r²SCAN+rVV10": -4.83, "optB88-vdW": -4.19, "RPBE": 0.05}, {"member": "(CH3)3CN*, 2 in the cell, or 1.1 a nm²", "note": "Its own record lists doubts.", "rev-vdW-DF2": -3.88, "r²SCAN+rVV10": -4.44, "optB88-vdW": -3.9, "RPBE": 0.94}, {"member": "N(CH3)2*, 3 in the cell, or 1.7 a nm²", "rev-vdW-DF2": -3.59, "r²SCAN+rVV10": -4.19, "optB88-vdW": -3.59, "RPBE": 1.35}, {"member": "(CH3)3CN*, 4 in the cell, or 2.3 a nm²", "rev-vdW-DF2": -1.24, "r²SCAN+rVV10": -1.79, "optB88-vdW": -1.3, "RPBE": 4.64}, {"member": "C2H5*, 6 in the cell, or 3.4 a nm²", "note": "Its own record lists doubts. ", "rev-vdW-DF2": -1.81, "r²SCAN+rVV10": -2.34, "optB88-vdW": -2.02, "RPBE": 3.54}, {"member": "N(CH3)2*, 6 in the cell, or 3.4 a nm²", "note": "Its own record lists doubts. ", "rev-vdW-DF2": 0.47, "r²SCAN+rVV10": -0.2, "optB88-vdW": 0.35, "RPBE": 6.66}, {"member": "CN*, 8 in the cell, or 4.6 a nm²", "note": "Its own record lists doubts. ", "rev-vdW-DF2": -1.68, "r²SCAN+rVV10": -1.98, "optB88-vdW": -1.79, "RPBE": 3.22}, {"member": "CO*, 8 in the cell, or 4.6 a nm²", "note": "Its own record lists doubts.", "rev-vdW-DF2": -4.25, "r²SCAN+rVV10": -4.6, "optB88-vdW": -4.5, "RPBE": 0.33}, {"member": "H*, 8 in the cell, or 4.6 a nm²", "rev-vdW-DF2": -4.23, "r²SCAN+rVV10": -4.82, "optB88-vdW": -4.17, "RPBE": 0.12}, {"member": "NH*, 8 in the cell, or 4.6 a nm²", "rev-vdW-DF2": -3.06, "r²SCAN+rVV10": -3.51, "optB88-vdW": -3.07, "RPBE": 1.5}, {"member": "O*, 8 in the cell, or 4.6 a nm²", "rev-vdW-DF2": -3.65, "r²SCAN+rVV10": -4.23, "optB88-vdW": -3.65, "RPBE": 0.9}, {"member": "CH3*, 10 in the cell, or 5.7 a nm²", "note": "Its own record lists doubts.", "rev-vdW-DF2": 0.11, "r²SCAN+rVV10": -0.37, "optB88-vdW": -0.06, "RPBE": 5.44}, {"member": "CO*, 16 in the cell, or 9.1 a nm²", "note": "Its own record lists doubts.", "rev-vdW-DF2": -0.75, "r²SCAN+rVV10": -0.91, "optB88-vdW": -1.03, "RPBE": 2.26}, {"member": "H*, 16 in the cell, or 9.1 a nm²", "rev-vdW-DF2": -3.77, "r²SCAN+rVV10": -4.37, "optB88-vdW": -3.73, "RPBE": 0.65}, {"member": "NH*, 16 in the cell, or 9.1 a nm²", "note": "Its own record lists doubts. ", "r²SCAN+rVV10": -0.88, "optB88-vdW": -0.24, "RPBE": 4.98}, {"member": "O*, 16 in the cell, or 9.1 a nm²", "note": "Its own record lists doubts. ", "rev-vdW-DF2": -2.39, "r²SCAN+rVV10": -2.92, "optB88-vdW": -2.48, "RPBE": 2.34}, {"member": "Si*, 20 in the cell, or 11.4 a nm²", "note": "Its own record lists doubts.", "rev-vdW-DF2": -1.47, "r²SCAN+rVV10": -2.01, "optB88-vdW": -1.52, "RPBE": 2.11}, {"member": "Al*, 25 in the cell, or 14.3 a nm²", "rev-vdW-DF2": -0.92, "r²SCAN+rVV10": -1.45, "optB88-vdW": -1.0, "RPBE": 2.31}, {"member": "Si*, 25 in the cell, or 14.3 a nm²", "note": "Its own record lists doubts.", "rev-vdW-DF2": -0.43, "r²SCAN+rVV10": -0.7, "optB88-vdW": -0.37, "RPBE": 2.59}, {"member": "Zn*, 25 in the cell, or 14.3 a nm²", "rev-vdW-DF2": 0.34, "r²SCAN+rVV10": -0.06, "optB88-vdW": 0.1, "RPBE": 2.88}, {"member": "B*, 42 in the cell, or 24.0 a nm²", "note": "Its own record lists doubts.", "rev-vdW-DF2": -3.44, "r²SCAN+rVV10": -3.49, "optB88-vdW": -3.4, "RPBE": 0.21}]}]}